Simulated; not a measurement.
{"formula": "Ca3PtZn8", "space_group": "R-3m", "property": "orbital make-up of the electronic states", "method": {"name": "r²SCAN, with Löwdin's projections of the states", "program": "our DFT code", "known_error": "In our tests on 61 crystals, our DFT code and VASP agreed within 0.05 eV on a centre and 1 point on a share nine times in ten, but another choice of orbitals often changes a share by 10 to 60% of itself, and typically moves a centre by 0.1 eV, or by 0.3 for an early metal's d and 0.7 for a metal's p."}, "notes": ["Our DFT code projects the states on free atoms' orbitals, made orthogonal by Löwdin's method, and our own script averages over energy, so counts and shares are approximate.", "A shell's centre is the mean energy of the middle 80% of its filled states, over all its element's atoms, and its marks are the means around their 10% and 90% points. Its count includes its share of the bonds, so a formally empty shell has one too.", "In our tests against measurement (in arXiv:1505.05245 and arXiv:2007.11150), r²SCAN put the d states of Zn and Cd 1.6 to 3.2 eV too high.", "Energies are from the Fermi level, and states are counted down to −12 eV, or −17 for Zn 3d. A shell may have gaps between its marks, so its centre is a mean and needn't be a level. Weight in a distant band can pull a mark far out, and the centre too.", "Densities of states are of both spins, and are converged to about 5%, except beside narrow peaks and in dips. Those at the Fermi level are averaged over about 0.1 eV, so beside a steep edge they take in its tail.", "The empty d shell of Ca is projected on for the shares, and not for the counts.", "The d shell of Ca is wide enough to take in part of the neighbours' states, so its weight at the Fermi level can be too high.", "These states are calculated without spin–orbit coupling, which would split Pt 5d."], "caution": "Some of these results are doubtful; see the notes after them.", "structure": {"cell": {"a": 5.387, "c": 25.79}, "sites": [["Ca", "3a", 0, 0, 0], ["Ca", "6c", 0, 0, 0.1446], ["Pt", "3b", 0, 0, 0.5], ["Zn", "6c", 0, 0, 0.3325], ["Zn", "18h", 0.1656, 0.8344, 0.4152]], "relaxed_in": "r²SCAN", "starting_structure": "a guess, made by putting other elements into another crystal's structure, and relaxing or resizing it with learned potentials"}, "values": {"filled_shells": {"Pt 5d": {"electrons_per_atom": 9.4, "centre_eV": -3.36, "lower_mark_eV": -4.6, "upper_mark_eV": -2.3}, "Zn 3d": {"electrons_per_atom": 10.0, "centre_eV": -7.5, "lower_mark_eV": -8.1, "upper_mark_eV": -7.1}}, "states_at_the_fermi_level_per_eV_per_atom": 0.41, "mean_states_per_eV_per_atom_in_ranges_from_the_fermi_level": {"−1.5 to 0 eV": 0.38, "−0.3 to 0 eV": 0.41, "0 to 0.3 eV": 0.38, "0 to 1.5 eV": 0.33}, "shares_at_the_fermi_level_percent": {"Ca 3d": 34, "Pt 5d": 4, "Zn 3d": 1, "the rest": 61}, "states_at_the_fermi_level_per_eV_per_atom_of_its_element": {"Ca 3d": 0.56, "Pt 5d": 0.2, "Zn 3d": 0.008}}, "ground_state": {"method": "r²SCAN", "program": "our DFT code", "energy_above_hull_meV_per_atom": 1, "magnetic_order": "none"}, "notes_on_the_results": {"notes": ["Within 1.5 eV of the Fermi level the density of states, per eV and atom and averaged over about 0.1 eV, is highest (0.47) at −0.55 eV. Within 1.5 eV of the Fermi level it is lowest (0.27) at −1.35 eV.", "The rest of the states lies in shells that aren't named, such as most elements' outer s, or in no orbital, as between the atoms. At the Fermi level it is so large that the named shells are a poor description. Most metals' empty p shells aren't projected on, so their neighbours' counts and shares take in part of that weight."]}, "run_times": {"this_property": ["Our DFT code, r²SCAN single point with density of states, 2 runs (12 atoms, 8×8×8 k-mesh, 14×14×14 k-mesh for the density of states): 33 to 39 s each on 16 vCPUs (AMD EPYC).", "Of these, the runs added for the analysis of the shells (methods run: r²SCAN) used 8.8 vCPU-minutes.", "Of these, the runs added for the analysis of the Fermi level (methods run: r²SCAN) used 10 vCPU-minutes.", "A calculation may also rest on runs that weren't added for it."]}}